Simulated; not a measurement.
{"formula": "SrRhSb", "space_group": "P2_1/c", "property": "relaxed structure and formation energy", "method": {"name": "r²SCAN+rVV10", "program": "dft"}, "notes": ["A learned potential took the relaxation's first steps, and DFT finished it. No distortion of lower symmetry was looked for, except any that an order of spins or orbitals brings, so the crystal may be unstable against one.", "The values with spin–orbit coupling rest on a further run, with no atom moved. All the others leave it out.", "The hull is built from a list of measured and predicted phases of these elements, in the same method. Most of those were relaxed by a learned potential and then loosely by DFT, which in a few left the potential's cell as it was.", "In our tests the cohesive energies of 22 transition metals missed by 0.4 eV per atom on average, and a compound carries its elements' errors in proportion.", "The states at the Fermi level are averaged over about 0.1 eV.", "The formation energy is relative to fcc Sr (ferromagnetic in r²SCAN+rVV10, unlike the real metal; the moments lower that metal by about 8 meV per Sr atom), fcc Rh and rhombohedral Sb.", "Our list of phases has no other structure of this formula, so none was compared."], "values": {"formation_energy_eV_per_atom": -0.86, "energy_above_hull_meV_per_atom": 4, "cohesive_energy_eV_per_atom": 4.38, "band_gap_eV": 0.0, "states_at_fermi_level_per_eV_per_atom": 0.25, "unenhanced_sommerfeld_coefficient_mJ_per_K2_per_mol_of_atoms": 0.59, "density_g_per_cm3": 6.75, "volume_Å3_per_atom": 25.62, "magnetic_order": "none", "formation_energy_with_spin_orbit_eV_per_atom": -0.856, "band_gap_with_spin_orbit_eV": 0.0, "states_at_fermi_level_with_spin_orbit_per_eV_per_atom": 0.25, "dimensions_of_bonding": 3, "is_polar": false, "nearest_neighbours_Å": {"Rh–Sb": 2.53, "Sr–Rh": 3.03}, "neighbours": {"Sr": "4 Rh at 3.03 to 3.45 Å, 6 Sb at 3.50 to 3.73 Å and 1 Sr at 3.77 Å [1 more Sb at 3.87 Å]", "Rh": "3 Sb (1 at 2.53, 1 at 2.56 and 1 at 2.58 Å), 1 Rh at 2.85 Å and 4 Sr at 3.03 to 3.45 Å", "Sb": "3 Rh (1 at 2.53, 1 at 2.56 and 1 at 2.58 Å), 1 Sb at 3.46 Å and 5 Sr at 3.50 to 3.56 Å [1 more Sr at 3.73 Å]"}, "lowest_mixture_of_other_formulas": [{"formula": "SrRh3Sb2", "space_group": "C2/m", "share_of_atoms": 0.462, "formation_energy_eV_per_atom": -0.669, "structure_is_from": "Alexandria"}, {"formula": "Sr3Rh2Sb2", "space_group": "Pbcm", "share_of_atoms": 0.359, "formation_energy_eV_per_atom": -0.915, "structure_is_from": "Alexandria"}, {"formula": "Sr4Sb3", "space_group": "Pbam", "share_of_atoms": 0.179, "formation_energy_eV_per_atom": -1.261, "structure_is_from": "OQMD"}], "energy_above_that_mixture_meV_per_atom": 4}, "structure": {"cell": {"a": 6.576, "b": 6.659, "c": 8.26, "beta": 121.79}, "sites": [["Sr", "4e", 0.2089, 0.1382, 0.4084], ["Rh", "4e", 0.3748, 0.5975, 0.3194], ["Sb", "4e", 0.2593, 0.6336, 0.569]], "relaxed_in": "r²SCAN+rVV10", "before_relaxation": {"source": "a calculated one from the Alexandria database", "space_group": "P2_1/c", "cell": {"a": 6.641, "b": 6.727, "c": 8.32, "beta": 121.29}, "sites": [["Sr", "4e", 0.2082, 0.1394, 0.407], ["Rh", "4e", 0.3761, 0.5969, 0.3178], ["Sb", "4e", 0.2584, 0.6337, 0.5675]]}}, "notes_on_the_results": {"notes": ["The relaxed crystal is itself among the listed phases, one from Alexandria.", "No lower state came from starting with parallel spins.", "It has no gap, as the valence and conduction bands overlap, by at least 0.49 eV.", "With spin–orbit coupling it has no gap, as the valence and conduction bands overlap by at least 0.48 eV. Without it there is none, as they overlap by at least 0.49 eV. The two overlaps come from different k-points, so a change in them needn't all be the coupling's."], "on_the_method": {"known_error": "On compounds with a large volume per atom in our tests, it missed measured formation enthalpies by 0.06 eV per atom and volumes by 1.7% on average. Its competing phases and elements may have used any of our builds. Put on one zero, their energies agreed within 0.13 meV per atom in nine of ten, but about one magnetic run in fifty ended in another state."}}, "run_times": {"relaxation_and_ground_state": ["The learned potential PET-MAD, first guess at the structure, which DFT may not use (12 atoms): 14 s on 4 vCPUs (AMD EPYC).", "r²SCAN+rVV10 single point (12 atoms, 30 k-points, spin-polarised): 17 s on 4 vCPUs (AMD EPYC).", "r²SCAN+rVV10 single point, 4 runs (12 atoms): from 6 s (120 k-points, light settings) to 16 s (300 k-points) on 16 vCPUs (AMD EPYC), summing to 45 s.", "r²SCAN+rVV10 relaxation (12 atoms, 120 k-points, 6 steps): 18 s on 16 vCPUs (AMD EPYC).", "r²SCAN+rVV10 single point with band energies, 3 runs (12 atoms, 150 k-points): from 14 s (bands at 49 k-points) to 17 s (bands at 224 k-points) on 16 vCPUs (AMD EPYC), summing to 45 s.", "r²SCAN+rVV10 single point with density of states (12 atoms, 60 k-points, 480-point k-mesh for the density of states): 17 s on 16 vCPUs (AMD EPYC).", "r²SCAN+rVV10+SOC single point with density of states (12 atoms, 60 k-points, 480-point k-mesh for the density of states): 63 s on 16 vCPUs (AMD EPYC).", "r²SCAN+rVV10+SOC single point with band energies (12 atoms, 60 k-points, bands at 15 k-points): 18 s on 16 vCPUs (AMD EPYC).", "Together these used 57 vCPU-minutes."]}}